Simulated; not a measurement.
{"step": "NH3* → NH2* + H*", "face": "CoSi(100)", "about": "Part of a network of reactions for the thermal atomic layer deposition of CoSi on itself. The slab was cut from the crystal at rev-vdW-DF2's lattice (a = 4.419 Å), and is 7.5 Å thick, with its lowest 50% of atoms held and Co and Si outermost. In rev-vdW-DF2 it had the lowest surface energy, by only 1 to 3%, of 29 endings of 6 low-index faces that aren't polar, each in its smallest cell, at chemical potentials midway between those of the film's equilibria with its two neighbouring solids. In rev-vdW-DF2's tests of this slab with Cl, CO and an adatom, a finer k-mesh than the energies' moved an energy of adsorption by up to 0.008 eV (0.5%), a wider cell (where the site was the same) by 0.005 eV (0.3%), and more held layers by 0.01 eV (0.7%), where the percentages are of those energies' mean size. The clean slab has no moment in rev-vdW-DF2, but r²SCAN+rVV10 has a magnetic state that is 20 meV an atom lower, which isn't used.", "method": "Plane-wave PAW DFT in our DFT code. rev-vdW-DF2 made the structures and vibrations, from starts that learned potentials proposed, and r²SCAN+rVV10, optB88-vdW and RPBE are single points on those structures. optB88-vdW is close kin to rev-vdW-DF2, so their agreement shows little, and RPBE has no dispersion, so it binds large fragments too weakly. A star marks what is adsorbed. Each fragment is alone in its cell on a clean face, where a film that grows is crowded and rough. Energies are electronic, with no zero-point energy unless they say so. The slab is Co48Si48, with its lowest 48 atoms held, in a cell of 1.17 nm² by 22.5 Å, with a dipole correction. Its k-mesh is 2×2 shifted for structures and 3×3 for energies, which are extrapolated from a Gaussian smearing of 0.2 eV. Each energy had a search for lower electronic states. rev-vdW-DF2's also tested for a magnet, and the other methods have spin only where it found one. Wavenumbers are with the slab held still, so by the reduced mass the stretch of a bond to one of its atoms is too low, by up to about half where that atom is much the lighter. Reactants and products are each at their lowest found, and apart, from runs that aren't among those timed here. Free molecules and solids were relaxed in rev-vdW-DF2 too, in cells and meshes of their own, and each method has one cutoff for them and the slab. Atoms count as bonded within 1.22 times the sum of their covalent radii plus 0.1 Å, and hollows of different stacking aren't told apart.", "search": "The learned potential PET-MAD began 18 scans and 40 guesses with the bonds half made, and refined the lowest, which it also tried at 24 other places. Another learned potential climbed from 32 copies of the lowest tops. DFT tried 3 of the lowest paths, and a lower one may exist. Moves between sites and conformers are taken to be faster than the step. One calculator jumped between all these structures, which is the likely cause of any warning on its trajectory's energy.", "known_errors": ["Against 15 barriers of small molecules on Ru, Rh, Ir and NiAl, derived from measurements (three are those of functionals that match molecular beams, one of them RPBE), the mean absolute error was 0.41 eV (46% of the mean size) in rev-vdW-DF2, 0.50 (55%) in r²SCAN+rVV10, 0.35 (39%) in optB88-vdW and 0.16 (18%) in RPBE. On average rev-vdW-DF2 put the 7 from the gas 0.56 eV (77%) too low, the 5 splittings on the surface 0.29 eV (31%) too low and the 3 recombinations 0.28 eV (22%) too high. In rev-vdW-DF2, 29 differences between them of over 0.2 eV (0.87 on average) were 58% off, and 86% had the right sign. So rev-vdW-DF2 missed our pass mark (0.2 eV and 25%, with differences under 50% off and 85% right in sign). RPBE met it. Trends between faces are barely tested. No measured case had a halogen, a precursor or a large ligand, or was on Mo or a silicide.", "A random 162 steps were searched again on PET-MAD alone, about three times as hard and from another seed. In rev-vdW-DF2 its top was over 0.1 eV lower (about 14% of a typical barrier) in 24, and that much higher in 11. Only 10 of the lower ones were converged saddles that lead to the products, and those were at most 0.5 eV lower.", "As a test of the program alone, VASP made r²SCAN+rVV10 single points on the same structures for 1099 steps of smaller fragments without spin. Its barriers differed from our DFT code's by a mean 0.004 eV (0.6% of their mean size), and by at most 0.03."], "outcome": "The top is a saddle that was converged on DFT's forces, with a negative curvature along its mode. DFT relaxations from its two sides gave the structures before and after it. Those could stop at 0.05 eV/Å, so either may be a shelf and no true minimum.", "top_above_the_reactants_eV": {"rev-vdW-DF2": 1.18, "r²SCAN+rVV10": 1.23, "optB88-vdW": 1.24, "RPBE": 1.32, "range": "0.14 eV, 11% of their mean size (0.06 eV without RPBE)"}, "top_above_the_free_molecule_eV": {"rev-vdW-DF2": -0.05, "r²SCAN+rVV10": -0.15, "optB88-vdW": 0.02, "RPBE": 0.54, "range": "0.69 eV, 363% of their mean size (0.17 eV without RPBE)", "signs": "differ, but only by RPBE's"}, "reaction_energy_eV": {"rev-vdW-DF2": 0.07, "r²SCAN+rVV10": 0.05, "optB88-vdW": 0.06, "RPBE": 0.12, "range": "0.07 eV, of values near zero (0.02 eV without RPBE)", "signs": "agree"}, "rates": {"about": "By transition-state theory, at kT/h over the highest in free energy of the top and the two sides, with no tunnelling, diffusion or count of equivalent paths. Where two fragments meet, a constant is per site, and is to be multiplied by both coverages. The adsorbate's atoms vibrate harmonically on a rigid slab, with imaginary modes and those under 50 cm⁻¹ raised to that, which understates the entropy of what is loosely bound.", "°C": [200, 300, 400], "forward": {"rev-vdW-DF2_zero_point_change_to_the_top_eV": -0.17, "rev-vdW-DF2_prefactor_over_the_top_at_300_°C_per_s": "2.1e+12", "log10_rate_constant_per_s": {"rev-vdW-DF2": [1.5, 3.4, 4.7], "r²SCAN+rVV10": [0.9, 2.9, 4.3], "optB88-vdW": [0.9, 2.9, 4.3], "RPBE": [0.0, 2.2, 3.7], "range": [1.5, 1.2, 1.0], "range_without_RPBE": [0.6, 0.5, 0.4]}}, "backward": {"rev-vdW-DF2_zero_point_change_to_the_top_eV": -0.02, "rev-vdW-DF2_prefactor_over_the_top_at_300_°C_per_s": "1.5e+13", "log10_rate_constant_per_s": {"rev-vdW-DF2": [1.5, 3.6, 5.0], "r²SCAN+rVV10": [0.7, 3.0, 4.5], "optB88-vdW": [0.8, 3.0, 4.6], "RPBE": [0.6, 2.8, 4.4], "range": [0.9, 0.8, 0.6], "range_without_RPBE": [0.8, 0.6, 0.5]}}, "from_the_gas": {"about": "Of an ideal gas that is trapped at every collision, and then either leaves or takes this step, on 15 sites a nm².", "collisions_per_site_and_s_at_10_Pa": [20000.0, 18000.0, 16000.0], "log10_chance_per_collision": {"rev-vdW-DF2": [-2.4, -2.5, -2.5], "r²SCAN+rVV10": [-1.3, -1.6, -1.8], "optB88-vdW": [-3.1, -3.1, -3.1], "RPBE": [-8.6, -7.7, -6.9], "range": [7.3, 6.1, 5.1], "range_without_RPBE": [1.8, 1.5, 1.3]}}}, "in_rev-vdW-DF2": {"apart": {"NH3*": "N to 1 Co", "H*": "H to 1 Co and 1 Si", "NH2*": "N to 1 Co and 1 Si"}, "along_the_path": {"before": {"eV_against_the_top_on_the_structures_mesh": -0.66, "parting_N1–H3_Å": 1.03, "bonded": "N to 1 Si"}, "top": {"eV_against_the_top_on_the_structures_mesh": 0.0, "parting_N1–H3_Å": 1.33, "bonded": "N to 1 Co and 1 Si; H to 1 Co"}, "after": {"eV_against_the_top_on_the_structures_mesh": -1.01, "parting_N1–H3_Å": 2.5, "bonded": "N to 1 Co and 1 Si; H to 1 Co"}}, "at_the_top": {"bonds_to_the_slab_Å": {"N1–Si(s)": [1.96], "N1–Co(s)": [2.14], "H3–Co(s)": [1.58]}, "own_bonds_Å": {"N1–H2": 1.03, "N1–H3": 1.33, "N1–H4": 1.03}, "bader_charge_e": -0.27, "bader_charges_e": {"N1": -1.21, "H2": 0.4, "H3": 0.15, "H4": 0.4}, "work_function_eV": {"clean": 4.79, "with_it": 4.11}, "d_band_centre_of_the_bonded_atoms_when_clean_eV": -1.05, "largest_move_of_a_slab_atom_Å": 0.1, "wavenumbers_cm-1": "988i 149 250 345 488 688 978 1081 1488 1718 3302 3403", "structure_Å": "N1 0.00 0.00 1.63; H2 0.78 0.17 2.28; H3 -0.49 1.23 1.55; H4 -0.77 -0.48 2.12; Si(s) 0.66 -0.91 0.03; Co(s) -0.42 1.27 -0.03"}}, "notes": ["No barrier was sought between the gas and its adsorbed state."], "doubts": ["Some of these results are doubtful; see the notes after them."], "notes_on_the_results": {"doubts": ["NH2* has a moment, but r²SCAN+rVV10 would make the whole slab a magnet. So that method ran without spin, and its energy includes rev-vdW-DF2's change with spin, of -0.00 eV."]}, "run_times": ["a search for a fragment's poses with the learned potential PET-MAD (100 atoms): 189 s on 16 vCPUs (AMD EPYC).", "a search for a step's saddles with the learned potential PET-MAD (100 atoms): 1,601 s on 16 vCPUs (AMD EPYC).", "rev-vdW-DF2 search for a saddle and its ends in our DFT code, with the learned potential PET-MAD choosing the steps (100 atoms): 1,064 s on 16 vCPUs (AMD EPYC).", "rev-vdW-DF2 relaxation of a slab in our DFT code (96 atoms): 26 s on 16 vCPUs (AMD EPYC).", "rev-vdW-DF2 single point on a slab in our DFT code, with a search for lower electronic states, 3 runs (96 to 100 atoms): 20 to 615 s each on 16 vCPUs (AMD EPYC).", "r²SCAN+rVV10 single point on a slab in our DFT code, with a search for lower electronic states, 2 runs (96 to 100 atoms): 140 to 245 s each on 16 vCPUs (AMD EPYC).", "optB88-vdW single point on a slab in our DFT code, with a search for lower electronic states, 2 runs (96 to 100 atoms): 38 to 60 s each on 16 vCPUs (AMD EPYC).", "RPBE single point on a slab in our DFT code, with a search for lower electronic states, 2 runs (96 to 100 atoms): 33 to 64 s each on 16 vCPUs (AMD EPYC).", "searches for saddles and their ends with a learned potential, and not DFT (100 atoms): 19 s on one shared H100.", "rev-vdW-DF2 force constants of an adsorbate by finite differences in our DFT code (100 atoms): 536 s on 16 vCPUs (AMD EPYC)."]}